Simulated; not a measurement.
{"formula": "CuNiRhS4", "space_group": "Imma", "property": "electric field gradients and quadrupole couplings", "method": {"name": "r²SCAN", "program": "our DFT code", "known_error": "In our tests on 74 crystals, 83 quadrupole couplings of various elements lay typically 10% from the measured ones, and within 25% four times in five, though small ones can be far off."}, "notes": ["The gradients are for atoms at rest. Vzz is the tensor's principal value of largest size. A coupling is the size of eQVzz/h, for the isotope's tabulated quadrupole moment Q (Stone, IAEA, INDC(NDS)-0833, 2021). A site's number counts its element's sites in the structure's order.", "The gradient at Ni is less sure than the known error says. In our repeats of gradients over 0.3 × 10²¹ V/m² that passed our other checks, our DFT code's and VASP's sizes differed by over a quarter at 17 of 48 sites of Ni and 12 of 44 of Ir, against 4% of all others."], "caution": "Some of these results are doubtful; see the notes after them.", "values": {"sites": {"Cu": {"Vzz_1e21_V_per_m2": 0.93, "asymmetry": 0.92, "Vzz_axis": "along a", "isotope": "63Cu", "quadrupole_coupling_size_MHz": 4.96, "highest_NQR_line_MHz": 2.81}, "Ni": {"Vzz_1e21_V_per_m2": -2.64, "asymmetry": 0.31, "isotope": "61Ni", "quadrupole_coupling_size_MHz": 10.3, "highest_NQR_line_MHz": 5.25}, "Rh": {"Vzz_1e21_V_per_m2": -3.9, "asymmetry": 0.5}, "S1": {"Vzz_1e21_V_per_m2": -3.55, "asymmetry": 0.2, "isotope": "33S", "quadrupole_coupling_size_MHz": 5.96, "highest_NQR_line_MHz": 3.0}, "S2": {"Vzz_1e21_V_per_m2": 3.68, "asymmetry": 0.02, "isotope": "33S", "quadrupole_coupling_size_MHz": 6.18, "highest_NQR_line_MHz": 3.09}}}, "structure": {"cell": {"a": 6.835, "b": 6.874, "c": 9.653}, "sites": [["Cu", "4e", 0, 0.25, 0.6239], ["Ni", "4c", 0.25, 0.25, 0.25], ["Rh", "4a", 0, 0, 0], ["S", "8h", 0, 0.0265, 0.2435], ["S", "8i", 0.2328, 0.25, 0.0142]], "relaxed_in": "r²SCAN", "starting_structure": "a calculated one from the Alexandria database"}, "ground_state": {"method": "r²SCAN", "program": "our DFT code", "energy_above_hull_meV_per_atom": 0, "magnetic_order": "none"}, "notes_on_the_results": {"notes": ["By Löwdin's projections, Cu's d orbitals hold 9.67 electrons, and dxy + dx²−y² − (dxz + dyz)/2 − dz² is +0.03, with z along the axis of Vzz. These counts move charge from anions to cations, so they compare only between sites with like neighbours, and to about 0.03 electron. A positive imbalance makes Vzz more positive, but uneven p orbitals, which aren't counted, often outweigh it.", "At Ni, Rh, S1 and S2, a coarser mesh of k-points may change the gradient by up to a quarter, or by 0.04 × 10²¹ V/m² where it is small.", "Where the asymmetry is near 1, Vzz's sign and axis say little."]}, "run_times": {"this_property": ["Our DFT code, r²SCAN single point with electric field gradients, 2 runs (14 atoms): 11 s (400 k-points) and 26 s (10×10×10 k-mesh) on 16 vCPUs.", "Our DFT code, r²SCAN single point (14 atoms, 400 k-points): 21 s on 16 vCPUs (Intel Xeon).", "Together these used 15 vCPU-minutes."]}}